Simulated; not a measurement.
{"formula": "CoB2O4", "space_group": "C2/c", "property": "lattice thermal conductivity", "of": {"temperature_K": 300}, "method": {"name": "the phonons' Boltzmann equation with three-phonon, four-phonon and isotope scattering but none by spins, and wave-like tunnelling between branches, on forces from r²SCAN+U", "program": "The DFT code, phono3py 4.13 and FourPhonon 1.3, with our own scripts for the force constants", "known_error": "In our test of r²SCAN near 300 K on 44 crystals that are bonded in three dimensions, it lay typically 13% above single crystals' measured values and 50% above polycrystals', and one in ten was off by a factor of 2. None of those was a metal or a magnet, or held hydrogen."}, "notes": ["Those differ slightly, which adds to the error of any difference between the runs, and can by itself fail a check.", "The crystal is taken as perfectly ordered, and any mixing of its elements on one kind of site, as in a solid solution, would usually lower the conductivity, and greatly if their masses differ widely.", "The conductivity is a mean over directions, for the perfect lattice as it is at 0 K, whether or not that survives to this temperature.", "The force constants were fitted to the forces in 50 randomly displaced supercells, with Born charges found by perturbation theory with PBEsol+U, on the crystal as relaxed in that, with a U of 3.32 eV on Co.", "The forces are those of the antiferromagnetic state that was calculated, at 0 K. Heat that the spins carry is left out, and so is their scattering of phonons. That scattering would lower the lattice's part, above all where the spins are disordered. In our test at 300 K, MnF₂, MnO and MnTe, and NiO and Fe₂O₃ with a U, came out at 0.7 to 1.4 times their measured conductivities, but Cr₂O₃ at 3.4 times.", "The strongest bonds set the cubic forces' share, which says little of a loosely held atom.", "The carriers' medians are weighted by the heat that each mode carries, and that of the free path needn't be the product of the other two. These medians follow whichever modes still carry the heat, so more scattering can raise them.", "Branches are counted from the lowest at each wavevector.", "The phonons' mesh has 630 wavevectors, and a listed mode's share of the heat is that of all its equivalent wavevectors together. The modes nearest Γ also stand for the longer waves that the mesh misses, so their shares, and those of the lowest frequencies, depend on the mesh.", "Tunnelling between branches is in the conductivity, and is left out of the shares of the heat and of the medians.", "The grains' walls are taken to scatter every phonon. The values by axis within one grain have the bulk crystal's tunnelling.", "An element's sites are numbered in the order in which the structure lists them.", "The heat capacity and the diffusivity too are the vibrations' alone.", "Wavevectors q are in the reciprocal axes of the conventional cell.", "The remaining notes are on the crystal's structure and ground state.", "In our tests on oxides, the gap in r²SCAN with a U missed measured ones by 0.5 eV on average, and was about as often too wide as too narrow.", "r²SCAN+U can choose the wrong magnetic order, or give one to a crystal that really has none."], "values": {"conductivity_W_per_m_K": 14, "conductivity_by_axis_W_per_m_K": {"a": 12, "b": 13, "c": 20}, "principal_conductivities_W_per_m_K": [11, 13, 20], "isotopically_pure_conductivity_W_per_m_K": 15, "conductivity_in_100_nm_grains_W_per_m_K": 9.5, "conductivity_by_axis_within_one_100_nm_grain_W_per_m_K": {"a": 7.2, "b": 9.0, "c": 13}, "frequency_below_which_heat_is_carried_in_100_nm_grains_cm-1": {"50%": 168, "90%": 610}, "percent_of_heat_by_the_lowest_three_branches_in_100_nm_grains": 49, "lattice_thermal_diffusivity_mm2_per_s": 5.0, "isochoric_heat_capacity_MJ_per_m3_K": 2.88, "heat_carriers": {"median_free_path_nm": 34, "median_speed_km_per_s": 4.5, "median_lifetime_ps": 6.7, "percent_of_heat_capacity_that_carries_half_the_heat": 1.0}, "frequency_below_which_heat_is_carried_cm-1": {"50%": 115, "90%": 495}, "percent_of_heat_by_frequency_cm-1": {"0 to 100": 43, "100 to 200": 26, "200 to 300": 9, "300 to 400": 7, "400 to 500": 5, "500 to 600": 3, "600 to 700": 4, "over 700": 3}, "percent_of_heat_by_branch": {"1": 20, "2": 25, "3": 20, "4": 2, "5": 2, "6": 2, "7 to 42": 29}, "modes_that_carry_the_most_heat": [{"branch": 2, "at": "q = (0, 1/7, 0)", "equivalent_wavevectors": 2, "frequency_cm-1": 52, "speed_km_per_s": 6.0, "lifetime_ps": 67, "percent_of_heat": 4.0}, {"branch": 1, "at": "q = (1/5, 0, −1/9)", "equivalent_wavevectors": 2, "frequency_cm-1": 51, "speed_km_per_s": 5.5, "lifetime_ps": 72, "percent_of_heat": 3.4}, {"branch": 3, "at": "q = (0, 0, 1/9)", "equivalent_wavevectors": 2, "frequency_cm-1": 85, "speed_km_per_s": 9.2, "lifetime_ps": 24, "percent_of_heat": 3.2}, {"branch": 3, "at": "q = (1/5, 0, 0)", "equivalent_wavevectors": 2, "frequency_cm-1": 65, "speed_km_per_s": 8.5, "lifetime_ps": 33, "percent_of_heat": 3.1}, {"branch": 1, "at": "q = (1/5, 1/7, 0)", "equivalent_wavevectors": 4, "frequency_cm-1": 53, "speed_km_per_s": 4.6, "lifetime_ps": 49, "percent_of_heat": 2.7}, {"branch": 3, "at": "q = (1/5, 1/7, −1/9)", "equivalent_wavevectors": 4, "frequency_cm-1": 119, "speed_km_per_s": 8.6, "lifetime_ps": 14, "percent_of_heat": 2.6}, {"branch": 3, "at": "q = (1/5, 0, −1/9)", "equivalent_wavevectors": 2, "frequency_cm-1": 92, "speed_km_per_s": 9.3, "lifetime_ps": 17, "percent_of_heat": 2.3}, {"branch": 3, "at": "q = (0, 1/7, 1/9)", "equivalent_wavevectors": 4, "frequency_cm-1": 115, "speed_km_per_s": 8.7, "lifetime_ps": 11, "percent_of_heat": 2.2}], "heat_capacity_weighted_anharmonic_linewidth_percent_of_frequency": 1.0, "cubic_forces_at_classical_thermal_displacements_percent_of_harmonic": 11, "four_phonon_percent_of_heat_carrying_phonons_scattering": 8, "tunnelling_percent_of_conductivity": 3}, "structure": {"cell": {"a": 9.354, "b": 5.616, "c": 4.429, "beta": 108.42}, "sites": [["Co", "4e", 0, 0.1568, 0.25], ["B", "8f", 0.1865, 0.3922, 0.875], ["O", "8f", 0.139, 0.4131, 0.533], ["O", "8f", 0.1448, 0.1527, 0.9781]], "relaxed_in": "r²SCAN+U (U = 2.3 eV on Co)", "starting_structure": "a calculated one from the Materials Project"}, "ground_state": {"method": "r²SCAN+U", "program": "dft", "energy_above_hull_meV_per_atom": 47, "magnetic_order": "antiferromagnetic"}, "notes_on_the_results": {"notes": ["The direction of the lowest principal value lies 4° from the normal to b and c.", "The conductivity would be 9% higher without four-phonon scattering, and unchanged in the relaxation-time approximation.", "Our own correction for the longest sound waves, which phono3py's mesh samples poorly, gives 15% of the conductivity.", "Tunnelling isn't calculated again for the mean values without four-phonon scattering, with one isotope of each element and in grains, but is held at 0.44 W/(m K).", "By the fitted force constants, the lowest optical mode at Γ is 155 cm⁻¹, with 96% of its kinetic energy on Co; and the lowest mode of the waves that double the cell, at the zone-boundary point q = (1, 0, 0), is 110 cm⁻¹, with 45% of its kinetic energy on O (24% on O2 and 21% on O1), 40% on Co and 15% on B.", "A separate calculation of its harmonic spectrum, by frozen waves, found no imaginary mode at its own wavevectors."]}, "run_times": {"this_property": ["Drawing of randomly displaced supercells: 3 s on 4 vCPUs (Intel Xeon).", "r²SCAN+U single point, 27 runs (spin-polarised): from 75 s (112 atoms, 4 k-points) to 9.9 min (140 atoms, 2×2×2 k-mesh) on 16 vCPUs, summing to 1.8 h.", "r²SCAN+U single point, with its SCF unconverged, 16 runs (spin-polarised): from 7.6 min (140 atoms, 4 k-points) to 39 min (140 atoms, 2×2×2 k-mesh) on 16 vCPUs, summing to 4.6 h.", "r²SCAN+U single point, 16 runs (spin-polarised): from 18 min (140 atoms, 4 k-points) to 98 min (140 atoms, 2×2×2 k-mesh) on 32 vCPUs, summing to 11 h.", "r²SCAN+U single point, 11 runs (spin-polarised): from 16 min (84 atoms, 2×2×2 k-mesh) to 32 min (112 atoms, 4 k-points) on 16 vCPUs (AMD EPYC), summing to 4.3 h.", "PBEsol+U single point, 2 runs (28 atoms, 40 k-points, spin-polarised): 15 to 22 s each on 4 vCPUs (AMD EPYC).", "PBEsol+U single point (28 atoms, 210 k-points, spin-polarised): 33 s on 16 vCPUs (Intel Xeon).", "PBEsol+U search for the lowest filling of the orbitals (28 atoms, 18 k-points, spin-polarised, light settings): 90 s on 4 vCPUs (AMD EPYC).", "PBEsol+U relaxation (28 atoms, 40 k-points, spin-polarised, 7 steps): 15 s on 16 vCPUs (AMD EPYC).", "PBEsol+U single point with band energies, 2 runs (28 atoms, 210 k-points, spin-polarised): 22 s (bands at 10 k-points) and 31 s (bands at 98 k-points) on 16 vCPUs (AMD EPYC).", "PBEsol+U DFPT permittivity and Born charges with their ground state (28 atoms, 72 k-points, 192-point k-mesh for the field's response in a reduced basis, spin-polarised): 4.4 min on 16 vCPUs (AMD EPYC).", "phono3py and FourPhonon, phonon Boltzmann transport with three-phonon scattering and randomly sampled four-phonon processes, after a fit of force constants to given forces (14 atoms, 630 three-phonon q-points): 7.9 min on 16 vCPUs (AMD EPYC).", "Together these used 511 vCPU-hours."]}}